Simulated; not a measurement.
{"material": "amorphous Sb₁₁Se₈₉", "family": "infrared chalcogenide glasses", "design": {"base": "Se", "second": "Sb", "second_percent": 11, "third": null, "third_percent": 0, "fourth": null, "fourth_percent": 0}, "nominal_atomic_percent": {"Sb": 11.0, "Se": 89.0}, "method": "One cell of this glass, which learned potentials quenched from the melt and DFT then relaxed. One cell's values scatter about the glass's. The melts were cooled under a load, which was chosen to bring six trial glasses near their measured densities. So fast a quench leaves more disorder than a real glass has, and the composition may really crystallise or unmix. VASP then calculated the cells in r²SCAN+rVV10 at one k-point, without spin. A cell counts as relaxed if no force is over 0.15 eV/Å. A learned potential proposes how the ions follow a strain or a field, and directions in which it slides are pinned. That can leave one cell's modulus a fifth too high. The moduli are Voigt's averages, an upper bound. Neighbours are counted within 0.4 Å of the sum of their covalent radii but not across four-membered rings, and their means are over the atoms. The mean bond length averages each kind of bond's median. The formation energy is from the elements' crystals and molecules, whose runs had their own cutoff and k-meshes, with no correction. The electrons' responses are plain r²SCAN's. The spectrum is of independent electrons on a finer mesh, with the empty bands raised by HSE06's shift. Tauc's line is fitted where α is 100,000 to 400,000 per cm. The index is at 1550 nm, from that spectrum alone. The index leaves out the defects' absorption, below the Tauc gap or under 0.25 eV in r²SCAN. A nearly gapless cell's index can be a fifth from the others'.", "check_against_measurements": {"summary": "Against measurements on chalcogenide films and glasses, this method's mean error, and its root-mean-square error in a change, were: density 3% low and 4% (32 cases, and 1 with no value); Young's modulus 14% low and 20% (32 cases); index 7% high and 11% (18 cases); dielectric constant κ 4% high and 24% (8 cases, and 2 with no value); Tauc gap 22% low and 29% (27 cases). Over amorphous materials of all sorts, they were 1% high and 2% for 50 bond lengths, and 1% high and 13% for 53 coordination numbers. Between like materials the Tauc gap did no better than predicting no change. There were too few cases to judge dielectric constant κ. No formation energy or thermal conductivity was compared.", "properties": {"density": {"bar": "met", "least_change_taken_as_resolved": "10%"}, "Young's modulus": {"bar": "missed, with an error in a change of 20%, against a bar of 13% and 44% for predicting no change", "least_change_taken_as_resolved": "22%"}, "refractive index": {"bar": "missed, with an error in a change of 11%, against a bar of 3.5% and 22% for predicting no change", "least_change_taken_as_resolved": "13%"}, "mean bond length": {"bar": "missed, with an error in a change of 2.7% among films, against a bar of 2% and 22% for predicting no change", "least_change_taken_as_resolved": "4%"}, "mean coordination number": {"bar": "missed, with an error in a change of 13% (15% among films), against a bar of 10% and 69% for predicting no change", "least_change_taken_as_resolved": "17%"}}, "failed": {"Tauc gap, between like materials": "an error in a change of 29%, against a bar of 9% and 24% for predicting no change"}}, "atoms_in_the_cell": {"Sb": 10, "Se": 87}, "density_g_per_cm3": 4.398, "youngs_modulus_gpa": 14.938, "mean_bond_length_angstrom": 2.454, "formation_energy_ev_per_atom": 0.038, "bulk_modulus_gpa": 10.573, "shear_modulus_gpa": 5.907, "failures": [], "structure_from_the_learned_potential": {"cubic_cell_side_angstrom": 14.36, "positions_angstrom": {"Sb": [[3.82, 13.951, 3.752], [11.181, 3.389, 13.129], [1.594, 12.502, 12.138], [3.204, 9.496, 7.935], [0.111, 7.402, 4.042], [6.286, 11.371, 5.772], [2.847, 13.645, 8.104], [8.5, 0.796, 0.167], [12.659, 6.674, 12.573], [0.121, 10.602, 0.779]], "Se": [[10.439, 9.104, 6.578], [12.244, 4.521, 3.239], [14.355, 10.022, 4.13], [14.0, 9.088, 7.499], [11.287, 3.573, 6.605], [5.627, 3.018, 9.704], [12.976, 4.819, 14.333], [1.916, 12.394, 5.988], [2.609, 11.362, 1.103], [8.135, 6.339, 5.586], [11.201, 6.629, 3.288], [6.917, 5.978, 12.767], [4.838, 3.296, 3.729], [11.81, 8.558, 0.167], [5.434, 12.742, 1.565], [12.652, 1.408, 12.201], [1.737, 2.309, 14.256], [11.644, 13.85, 3.132], [1.896, 13.447, 2.016], [1.905, 6.654, 9.286], [6.652, 4.297, 7.99], [6.562, 4.261, 14.27], [7.812, 8.434, 10.602], [7.079, 4.005, 3.465], [5.839, 9.291, 7.451], [12.288, 12.246, 6.466], [11.567, 11.628, 2.081], [9.371, 0.645, 10.531], [6.326, 7.521, 4.605], [13.47, 2.771, 6.978], [1.465, 4.125, 12.815], [9.314, 4.902, 10.295], [3.742, 7.935, 10.03], [3.965, 0.669, 11.17], [3.593, 4.718, 11.996], [11.972, 10.171, 3.813], [4.852, 0.032, 13.341], [6.346, 10.037, 9.829], [0.102, 8.177, 9.599], [3.678, 11.612, 9.465], [7.347, 2.493, 6.662], [7.762, 13.949, 4.151], [8.562, 11.688, 7.108], [5.411, 13.829, 7.591], [5.358, 1.398, 6.12], [2.121, 4.846, 5.544], [4.012, 7.695, 14.121], [0.568, 4.562, 7.389], [13.838, 12.694, 13.595], [0.171, 9.723, 12.676], [6.81, 5.656, 1.878], [0.791, 7.443, 12.611], [1.673, 0.757, 11.635], [10.379, 2.358, 1.045], [10.229, 7.223, 1.22], [10.829, 3.037, 4.366], [1.426, 3.602, 1.938], [9.23, 6.118, 12.371], [3.294, 10.652, 5.235], [5.35, 9.016, 1.288], [3.498, 3.985, 9.746], [5.851, 10.949, 12.562], [8.187, 1.915, 12.109], [0.521, 1.949, 3.292], [9.802, 11.506, 13.367], [7.631, 12.45, 2.258], [6.628, 13.172, 12.46], [9.47, 11.649, 10.989], [5.049, 1.397, 2.294], [11.239, 5.786, 9.363], [9.966, 9.503, 10.375], [12.075, 13.868, 8.242], [2.197, 1.514, 4.868], [13.281, 13.473, 4.728], [2.387, 7.177, 5.303], [7.018, 9.643, 14.193], [0.537, 12.033, 9.747], [10.524, 13.629, 13.934], [2.998, 6.422, 1.389], [8.872, 7.603, 7.416], [11.427, 1.767, 10.237], [0.822, 7.397, 1.498], [12.568, 12.422, 9.98], [13.013, 4.77, 10.515], [9.571, 12.969, 5.325], [12.377, 7.682, 6.543], [7.186, 9.583, 3.875]]}}, "structure_relaxed_by_dft": {"cubic_cell_side_angstrom": 14.509, "positions_angstrom": {"Sb": [[3.487, 14.244, 3.341], [11.425, 3.345, 13.19], [1.543, 12.639, 12.182], [3.573, 9.818, 8.133], [14.265, 7.461, 3.566], [6.712, 11.438, 5.554], [2.888, 13.856, 8.465], [8.643, 0.908, 0.219], [12.776, 6.7, 12.807], [0.101, 10.627, 0.596]], "Se": [[10.777, 8.832, 6.256], [12.241, 4.599, 3.533], [14.505, 10.032, 4.026], [14.157, 9.186, 7.55], [11.308, 3.202, 6.734], [5.74, 2.98, 9.968], [13.163, 4.769, 14.492], [1.713, 12.482, 6.501], [2.588, 11.606, 0.887], [8.156, 6.393, 6.072], [10.722, 6.415, 3.468], [7.058, 5.971, 13.131], [4.78, 3.512, 3.755], [12.293, 8.372, 0.662], [5.367, 12.786, 1.902], [12.815, 1.292, 12.262], [1.746, 2.411, 14.385], [12.066, 13.995, 2.993], [1.693, 13.737, 1.491], [1.959, 6.854, 9.127], [6.706, 4.048, 8.091], [6.737, 4.173, 0.071], [7.915, 8.435, 10.841], [7.108, 4.044, 3.72], [6.179, 9.539, 7.656], [12.248, 12.362, 6.333], [11.726, 11.729, 2.002], [9.448, 0.535, 10.755], [6.82, 7.805, 4.631], [13.532, 2.594, 7.231], [1.472, 4.223, 12.919], [9.341, 4.881, 10.367], [3.712, 8.118, 10.07], [3.924, 0.765, 11.449], [3.582, 4.915, 12.126], [12.157, 10.379, 3.812], [4.85, 0.156, 13.565], [6.651, 10.147, 10.014], [0.045, 8.146, 9.63], [3.834, 11.809, 9.803], [7.239, 2.214, 6.726], [8.251, 0.413, 3.824], [8.53, 12.738, 6.87], [5.318, 13.816, 7.598], [5.211, 1.182, 6.125], [1.701, 4.74, 5.502], [4.332, 7.644, 14.455], [0.385, 4.468, 7.509], [13.886, 12.719, 13.591], [0.139, 9.774, 12.626], [7.1, 5.594, 1.999], [0.751, 7.487, 12.528], [1.595, 0.764, 11.815], [10.661, 2.3, 1.005], [10.377, 7.138, 1.277], [11.072, 2.769, 4.431], [1.504, 3.655, 1.988], [9.331, 5.979, 12.534], [3.354, 12.085, 4.932], [5.329, 9.26, 1.435], [3.63, 4.071, 9.922], [5.864, 11.101, 12.864], [8.326, 1.92, 12.281], [0.442, 1.946, 3.162], [9.785, 11.591, 13.545], [7.413, 12.809, 3.008], [6.592, 13.333, 12.756], [9.722, 11.603, 11.127], [4.847, 1.76, 2.226], [11.294, 5.827, 9.53], [10.181, 9.399, 10.735], [12.138, 13.912, 8.182], [1.967, 1.374, 4.84], [13.557, 13.49, 4.688], [1.848, 7.026, 5.09], [7.056, 9.976, 0.09], [0.545, 12.094, 9.744], [10.546, 13.709, 14.139], [3.11, 6.496, 1.504], [9.129, 7.846, 7.612], [11.493, 1.647, 10.358], [0.918, 7.428, 1.186], [12.715, 12.443, 9.898], [13.028, 4.794, 10.741], [9.83, 13.574, 5.013], [12.781, 7.61, 6.498], [8.16, 9.648, 4.178]]}}, "run_times": ["melt and quench on a learned NEP in LAMMPS, and an anneal on PET-MAD-S 1.6, 6 runs (97 to 104 atoms): 907 to 1,005 s each on 4 vCPUs (AMD EPYC).", "r²SCAN+rVV10 relaxation in VASP, 6 runs (97 to 104 atoms): 806 to 1,634 s each on 16 vCPUs (AMD EPYC, Intel Xeon).", "r²SCAN response to a field in VASP, 2 runs (98 to 104 atoms): 1,649 to 3,476 s each on 16 vCPUs (AMD EPYC).", "r²SCAN+rVV10 force constants in VASP, 2 runs (98 to 104 atoms): 487 to 820 s each on 16 vCPUs (AMD EPYC, Intel Xeon).", "r²SCAN+rVV10 elastic constants in VASP, 6 runs (97 to 104 atoms): 788 to 1,791 s each on 16 vCPUs (AMD EPYC, Intel Xeon).", "HSE06 levels in VASP, 4 runs (97 to 104 atoms): 177 to 263 s each on 16 vCPUs (AMD EPYC, Intel Xeon).", "r²SCAN optical spectrum in VASP, 4 runs (97 to 104 atoms): 465 to 889 s each on 16 vCPUs (AMD EPYC, Intel Xeon).", "r²SCAN response to a field in VASP, with no result, 2 runs: 96 to 132 s each on 16 vCPUs (AMD EPYC)."]}